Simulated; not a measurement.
{"formula": "SrAl4S7", "space_group": "Pmn2_1", "property": "refractive index and optical absorption", "method": {"name": "r²SCAN by independent particles, moved to HSE06's gap, without excitons, local fields, phonons or spin–orbit coupling", "program": "dft", "known_error": "In our tests on 54 crystals with direct gaps over 1.2 eV, it missed the refractive index measured below the gap by 3% on average, while Abbe numbers were about a quarter too high, and absorption near the edge was often only half the measured."}, "notes": ["The remaining notes are on the crystal's structure and ground state.", "The gap in r²SCAN is typically 20 to 30% too narrow, by our tests."], "values": {"refractive_index_at_long_wavelengths": 2.12, "electronic_permittivity": 4.48, "refractive_index_at_589_nm": 2.18, "refractive_index_at_589_nm_by_polarisation": {"along a": 2.2, "along b": 2.17, "along c": 2.17}, "birefringence_at_long_wavelengths": 0.025, "birefringence_at_589_nm": 0.028, "abbe_number": 24, "onset_of_direct_absorption_at_1_per_μm_eV": 4.77, "onset_above_band_gap_eV": 0.36, "onset_of_direct_absorption_at_10_per_μm_eV": 5.1, "direct_absorption_at_589_nm_per_μm": 0, "efficiency_of_an_ideal_solar_cell_0.5_μm_thick_by_direct_absorption_percent": 0.0}, "structure": {"cell": {"a": 14.989, "b": 6.253, "c": 5.93}, "sites": [["Sr", "2a", 0, 0.1087, 0], ["Al", "4b", 0.1196, 0.662, 0.3215], ["Al", "4b", 0.248, 0.1774, 0.3348], ["S", "2a", 0, 0.8427, 0.4415], ["S", "4b", 0.1164, 0.3177, 0.4188], ["S", "4b", 0.1196, 0.7047, 0.9458], ["S", "4b", 0.248, 0.826, 0.4465]], "relaxed_in": "r²SCAN", "starting_structure": "a calculated one from the Alexandria database"}, "ground_state": {"method": "r²SCAN", "program": "dft", "energy_above_hull_meV_per_atom": 42, "magnetic_order": "none"}, "notes_on_the_results": {"notes": ["Every transition is moved up by 0.57 eV, which makes the least direct gap 4.44 eV, as in HSE06. The band gap in HSE06 is 4.41 eV, and without phonons nothing is absorbed between the two.", "The transition across r²SCAN's least direct gap, at Γ, is forbidden or nearly so: its Kane energy 2|p|²/m is under 0.01 eV. The first transition at that point whose mean Kane energy is 1 eV or more lies 0.43 eV higher.", "Direct absorption that is under 1 per μm, but can still matter in a thick piece, begins at the least direct gap of 4.44 eV.", "Some polarisation reaches 1 per μm at 4.74 eV, and at 4.85 eV all of them do, a spread of 0.11 eV. By axis, it is first reached at 4.74 eV along a, 4.85 eV along b and 4.83 eV along c.", "Up to 11 eV, the mean ε₂, smoothed, has a peak of 9.2 at 7.6 eV.", "The onsets share the error of HSE06's gap. In our tests on crystals other than halides to which it gave 4 to 6 eV, HSE06 missed 14 measured band gaps by 0.4 eV on average, nearly always too narrow, and 28 edges of absorption by as much, either way."]}, "run_times": {"this_property": ["HSE06 single point with band energies (24 atoms, 12 k-points, bands at 8 k-points): 40 s on 16 vCPUs (AMD EPYC).", "r²SCAN single point with independent-particle optics, 2 runs (24 atoms, 32 k-points): 54 s (1 k-point for the optics, 63 empty bands) and 13 min (113 empty bands) on 4 vCPUs (AMD EPYC).", "Together these used 66 vCPU-minutes."]}}